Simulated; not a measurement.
{"formula": "Na2UNpO6", "space_group": "P2_1/c", "property": "magnetic ground state among collinear orders", "method": {"name": "r²SCAN+U (U = 1 eV on uranium and 1 eV on Np)", "program": "dft", "known_error": "Our tests don't give its error for the magnetic order of a compound of Np or Pu, and it can choose the wrong order, or give one to a crystal that really has none."}, "notes": ["The moments are spins alone, and a site's is that within a sphere whose radius is about 0.4 of its atom's shortest bond.", "A label such as O1 counts that element's sites, in the structure's order.", "The values with spin–orbit coupling rest on a further run, with no atom moved and the spins started along c. All the others leave it out. A small change in an actinide's spin doesn't show that the coupling matters little.", "The moments on uranium and neptunium are the spins alone, without the orbital moment, which opposes the spin and is usually as large or larger. The real moments on uranium and neptunium, and their order, may be quite different, or they may vanish.", "In our tests on UO₂, CeO₂ and CeF₃, the gap in r²SCAN+U was about 1 to 3 eV too narrow (against the measured gaps in Chen and Kaltsoyannis, J. Phys. Chem. C 126, 11426, 2022; Lukens et al., Chemical Science, 2023; and Itoh et al., Journal of Luminescence, 2009).", "With spin–orbit coupling a gap in r²SCAN+U is usually too narrow, so it needn't be nearer the real one than the gap without."], "caution": "Some of these results are doubtful; see the notes after them.", "values": {"magnetic_order": "antiferromagnetic", "kind_of_order_is_decided_in_this_method": false, "net_moment_μB_per_formula_unit": 0.0, "site_moments_μB": {"U": [0.89, -0.89], "Np": [1.81, -1.81], "O1": [0.03, -0.03], "O3": [0.04, -0.04]}, "with_spin_orbit": {"sizes_of_spin_moments_μB": {"U": 0.83, "Np": 1.67}}, "without_it_on_the_same_k_points": {"sizes_of_spin_moments_μB": {"U": 0.89, "Np": 1.81}}, "list_of_orders": [{"order": "the ground state's order (spins opposed in all of the Np–U pairs at 4.12 Å, none at 4.15 Å, none of the U–U pairs at 5.77 Å and all at 5.81 Å)", "energy_meV_per_magnetic_atom": -8.3}, {"order": "spins opposed in all of the Np–U pairs at 4.12 Å, half at 4.15 Å, none of the U–U pairs at 5.77 Å and half at 5.81 Å", "energy_meV_per_magnetic_atom": -8.2}, {"order": "Np opposed to U (spins opposed in all of the Np–U pairs at 4.12 Å, all at 4.15 Å, none of the U–U pairs at 5.77 Å and none at 5.81 Å)", "energy_meV_per_magnetic_atom": -8.0}, {"order": "parallel spins", "energy_meV_per_magnetic_atom": 0}]}, "structure": {"cell": {"a": 5.767, "b": 5.872, "c": 10.024, "beta": 124.09}, "sites": [["Na", "4e", 0.2597, 0.0365, 0.7529], ["U", "2a", 0, 0, 0], ["Np", "2d", 0.5, 0, 0.5], ["O", "4e", 0.1382, 0.0386, 0.2389], ["O", "4e", 0.2571, 0.6947, 0.0563], ["O", "4e", 0.3623, 0.2073, 0.051]], "relaxed_in": "r²SCAN+U (U = 1 eV on uranium and 1 eV on Np)", "starting_structure": "a calculated one from the Alexandria database"}, "ground_state": {"method": "r²SCAN+U", "program": "dft", "energy_above_hull_meV_per_atom": 55}, "notes_on_the_results": {"notes": ["By their coarse meshes of k-points, the list's energies can be several meV off.", "The magnetic order is undecided, since the lowest states are too close to rank with confidence. One of them has a net moment of 1.0 μB per formula unit, and the values are for another. Spins are opposed in all of the Np–U pairs at 4.12 Å and in none at 4.15 Å. The spins form alternating (010) layers, 2.9 Å apart. The pairs that O bridges at over 140° are Np–O–U at 4.12 Å (146 to 147°), all opposed; and Np–O–U at 4.15 Å (146°), all parallel.", "This is the lowest state found from 20 collinear starts. The list's distances and energies, per U or Np atom, are from rougher runs with fewer k-points, on the structure relaxed from parallel spins. With the full k-points, and relaxed only where that promised a gain, this state lies 8.4 meV per U or Np atom below parallel spins. Relaxing this order promised next to no gain, so its structure is the one to which the parallel start relaxed. The list leaves out further states, from −4.4 up.", "The electrons with a U may settle in several states, and this is the lowest that a search found in this cell."]}}